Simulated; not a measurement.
{"formula": "Y3Co7Ga2", "space_group": "R-3m", "property": "magnetic ground state among collinear orders", "method": {"name": "r²SCAN", "program": "dft", "known_error": "On metals of V to Ni other than oxides and halides in our tests, it told rightly whether a magnet has a net moment or is an antiferromagnet in 82 of 96, made strong magnets' net moments 14% too large on average, and gave moments to 13 of 22 that have no magnetic order. Its competing phases and elements may have used any of our builds. Put on one zero, their energies agreed within 0.13 meV per atom in nine of ten, but about one magnetic run in fifty ended in another state."}, "notes": ["The moments are spins alone, and a site's is that within a sphere whose radius is about 0.4 of its atom's shortest bond.", "A label such as Y2 counts that element's sites, in the structure's order.", "r²SCAN puts the magnetic metals Cr, Fe and Co too low in energy beside many of their compounds, so one that has been made can seem unstable, most of all where that element is among its competing phases.", "Plain r²SCAN's moments in the antiferromagnetic metals that we tested were about right where the measured ones are large, but 1 to 2 μB too high where those are about 2 μB or less. Plain r²SCAN also gives moments, small or large, to many metals that have no magnetic order."], "caution": "Some of these results are doubtful; see the notes after them.", "values": {"magnetic_order": "antiferromagnetic", "kind_of_order_is_decided_in_this_method": true, "net_moment_μB_per_formula_unit": 0.0, "site_moments_μB": {"Y2": [0.27, -0.27], "Co1": [1.83, -1.83], "Co2": [1.44, -1.44]}, "list_of_orders": [{"order": "the ground state's order (spins opposed in none of the Co1–Co2 pairs at 2.46 Å, none of the Co2–Co2 pairs at 2.61 Å and all at 3.94 Å)", "energy_meV_per_magnetic_atom": -21}, {"order": "parallel spins", "energy_meV_per_magnetic_atom": 0}, {"order": "spins opposed in none of the Co1–Co2 pairs at 2.46 Å, 2/3 of the Co2–Co2 pairs at 2.61 Å and 2/3 at 3.94 Å", "energy_meV_per_magnetic_atom": 44}]}, "structure": {"cell": {"a": 5.158, "c": 23.656}, "sites": [["Y", "3a", 0, 0, 0], ["Y", "6c", 0, 0, 0.1403], ["Co", "3b", 0, 0, 0.5], ["Co", "18h", 0.1643, 0.8357, 0.4165], ["Ga", "6c", 0, 0, 0.3312]], "relaxed_in": "r²SCAN", "starting_structure": "a calculated one from the Alexandria database"}, "ground_state": {"method": "r²SCAN", "program": "dft", "energy_above_hull_meV_per_atom": 84}, "notes_on_the_results": {"notes": ["By their coarse meshes of k-points, the list's energies can be several meV off.", "Spins are parallel out to 2.61 Å, and opposed in all of the Co2–Co2 pairs at 3.94 Å and in none at 4.21 Å. The spins form (001) layers 2.0 to 3.9 Å apart, three up and three down.", "This is the lowest state found from 20 collinear starts. The list's distances and energies, per Co, are from rougher runs with fewer k-points, on one structure close to the final one. With the two compared states relaxed and with the full k-points, this state lies 11.5 meV per Co below parallel spins. The list leaves out further states, from +48 up."]}}